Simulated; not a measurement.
{"formula": "In5As3Se3", "space_group": "Pmm2", "property": "band gap", "method": {"name": "HSE06, without phonons or spin–orbit coupling, but for the values that name the coupling", "program": "dft"}, "notes": ["Coordinates of k are in the reciprocal axes of the conventional cell."], "structure": {"cell": {"a": 4.221, "b": 12.622, "c": 5.993}, "sites": [["In", "1a", 0, 0, 0], ["In", "2g", 0, 0.3454, 0.0093], ["In", "2h", 0.5, 0.1721, 0.5038], ["As", "1c", 0.5, 0, 0.2573], ["As", "2g", 0, 0.1735, 0.7608], ["Se", "1b", 0, 0.5, 0.7416], ["Se", "2h", 0.5, 0.351, 0.2812]], "relaxed_in": "r²SCAN+rVV10", "starting_structure": "a calculated one, made by putting other elements into a structure from the Materials Project or the Crystallography Open Database and relaxing it with the learned potential PET-OMat"}, "values": {"band_gap_eV": 0.87, "gap_type": "direct", "valence_top_at": "Γ", "conduction_bottom_at": "Γ", "least_direct_gap_eV": 0.87, "band_gap_with_spin_orbit_eV": 0.87}, "ground_state": {"method": "r²SCAN+rVV10", "program": "dft", "energy_above_hull_meV_per_atom": 15, "band_gap_eV": 0.4, "magnetic_order": "none"}, "notes_on_the_results": {"notes": ["The valence bands are as high at the zone-boundary point k = (0, 0.5, 0), to within 0.01 eV.", "Spin–orbit coupling doesn't change the gap in r²SCAN on this structure, and so is taken not to change HSE06's."], "on_the_method": {"known_error": "In our tests on 27 semiconductors to which it gave under 1 eV, HSE06 missed the measured gap by 0.2 eV on average."}}, "run_times": {"this_property": ["HSE06 single point (11 atoms, 64 k-points): 24 s on 16 vCPUs (AMD EPYC).", "r²SCAN single point, 2 runs (11 atoms): 13 s (32 k-points) and 19 s (150 k-points) on 4 vCPUs.", "r²SCAN single point with band energies, 2 runs (11 atoms, 72 k-points): 14 s (bands at 15 k-points) and 39 s (bands at 101 k-points) on 4 vCPUs.", "r²SCAN+SOC single point with band energies (11 atoms, 60 k-points, with a search for the band edges over many further k-points): 66 s on 16 vCPUs (AMD EPYC).", "Together these used 30 vCPU-minutes.", "Of these, the runs added for a study of the band edges with spin–orbit coupling (methods run: r²SCAN, r²SCAN+SOC) used 23 vCPU-minutes.", "A calculation may also rest on runs that weren't added for it."]}}